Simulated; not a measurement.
{"formula": "Ba3Al2SnGe", "space_group": "Imm2", "property": "orbital make-up of the electronic states", "method": {"name": "r²SCAN, with Löwdin's projections of the states", "program": "our DFT code", "known_error": "In our tests on 61 crystals, our DFT code and VASP agreed within 0.05 eV on a centre and 1 point on a share nine times in ten, but another choice of orbitals often changes a share by 10 to 60% of itself, and typically moves a centre by 0.1 eV, or by 0.3 for an early metal's d and 0.7 for a metal's p."}, "notes": ["Our DFT code projects the states on free atoms' orbitals, made orthogonal by Löwdin's method, and our own script averages over energy, so counts and shares are approximate.", "A shell's centre is the mean energy of the middle 80% of its filled states, over all its element's atoms, and its marks are the means around their 10% and 90% points. Its count includes its share of the bonds, so a formally empty shell has one too.", "Energies are from the Fermi level, and states are counted down to −17 eV. A shell may have gaps between its marks, so its centre is a mean and needn't be a level. Weight in a distant band can pull a mark far out, and the centre too.", "Densities of states are of both spins, and are converged to about 5%, except beside narrow peaks and in dips. Those at the Fermi level are averaged over about 0.1 eV, so beside a steep edge they take in its tail.", "The rest of the states lies in shells that aren't named, such as most elements' outer s, or in no orbital, as between the atoms. Most metals' empty p shells aren't projected on, so their neighbours' counts and shares take in part of that weight.", "The empty d shell of Ba is projected on for the shares, and not for the counts.", "The d shell of Ba is wide enough to take in part of the neighbours' states, so its weight at the Fermi level can be too high.", "These states are calculated without spin–orbit coupling, which would split Ba 5p and Sn 5p."], "structure": {"cell": {"a": 4.483, "b": 5.226, "c": 20.392}, "sites": [["Ba", "2a", 0, 0, 0], ["Ba", "2a", 0, 0, 0.3664], ["Ba", "2b", 0, 0.5, 0.6778], ["Al", "2b", 0, 0.5, 0.1142], ["Al", "2b", 0, 0.5, 0.24], ["Sn", "2a", 0, 0, 0.8161], ["Ge", "2a", 0, 0, 0.5459]], "relaxed_in": "r²SCAN", "starting_structure": "a calculated one from the Open Quantum Materials Database"}, "values": {"filled_shells": {"Ba 5p": {"electrons_per_atom": 6.0, "centre_eV": -14.07, "lower_mark_eV": -14.4, "upper_mark_eV": -13.7}, "Al 3p": {"electrons_per_atom": 2.5, "centre_eV": -2.38, "lower_mark_eV": -8.0, "upper_mark_eV": -0.4}, "Sn 5s": {"electrons_per_atom": 1.5, "centre_eV": -7.23, "lower_mark_eV": -8.1, "upper_mark_eV": -3.9}, "Sn 5p": {"electrons_per_atom": 3.7, "centre_eV": -1.77, "lower_mark_eV": -4.5, "upper_mark_eV": -0.8}, "Ge 4s": {"electrons_per_atom": 1.5, "centre_eV": -8.09, "lower_mark_eV": -8.7, "upper_mark_eV": -4.8}, "Ge 4p": {"electrons_per_atom": 3.7, "centre_eV": -1.74, "lower_mark_eV": -4.2, "upper_mark_eV": -0.7}}, "states_at_the_fermi_level_per_eV_per_atom": 0.36, "mean_states_per_eV_per_atom_in_ranges_from_the_fermi_level": {"−1.5 to 0 eV": 0.65, "−0.3 to 0 eV": 0.3, "0 to 0.3 eV": 0.33, "0 to 1.5 eV": 0.58}, "shares_at_the_fermi_level_percent": {"Ba 5d": 61, "Al 3p": 20, "Ge 4p": 6, "Sn 5p": 5, "the rest": 7}, "states_at_the_fermi_level_per_eV_per_atom_of_its_element": {"Ba 5d": 0.51, "Al 3p": 0.25, "Sn 5s": 0.006, "Sn 5p": 0.14, "Ge 4s": 0.008, "Ge 4p": 0.14}}, "ground_state": {"method": "r²SCAN", "program": "our DFT code", "energy_above_hull_meV_per_atom": 10, "magnetic_order": "none"}, "notes_on_the_results": {"notes": ["Within 1.5 eV of the Fermi level the density of states, per eV and atom and averaged over about 0.1 eV, is highest (1.08) at −1.25 eV. It stays above half of that from −2.18 to −0.68 eV, which reaches beyond those 1.5 eV. Within 1.5 eV of the Fermi level it is lowest (0.28) at −0.20 eV."]}, "run_times": {"this_property": ["Our DFT code, r²SCAN single point with density of states, 2 runs (7 atoms, 8×8×8 k-mesh, 15×15×15 k-mesh for the density of states): 75 to 85 s each on 16 vCPUs (AMD EPYC).", "Of these, the runs added for the analysis of the shells (methods run: r²SCAN) used 23 vCPU-minutes.", "Of these, the runs added for the analysis of the Fermi level (methods run: r²SCAN) used 20 vCPU-minutes.", "A calculation may also rest on runs that weren't added for it."]}}